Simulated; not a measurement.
{"formula": "Y3HfRh4", "space_group": "P4/mmm", "property": "surface energy and work function", "of": {"face": "(0 0 1)", "terminations": ["half a plane of Y, with Rh at 1.72 Å beneath it as cut", "half a plane of Y, with Rh at 1.91 Å beneath it as cut"]}, "method": {"name": "r²SCAN on a slab", "program": "dft", "known_error": "In our r²SCAN tests, work functions were 0.2 eV too low on average and up to 0.7 (37 faces of 16 crystals), and five elements' mean surface energies within 21% of measurement; compounds' are untested."}, "notes": ["The surface stress is rough: in our test on one face of a metal, it went from 0.8 to 1.9 N/m with the mesh and the thickness.", "The cut leaves half of one plane on each side, and a face that ends in a whole plane can have very different values.", "The cut breaks 35.9 Y–Rh (2.92 to 3.04 Å), 22.4 Y–Y (3.34 to 3.50 Å) and 4.5 Y–Hf (3.41 Å) bonds per nm², for the two new faces together.", "The slab's two sides differ, so its energy and stress are their means, and any pair of numbers is in the order of the terminations.", "The slab is bare and stoichiometric. A learned potential (PET-OMat) chose its cut and starting positions, from which r²SCAN relaxed it, with its middle held. A reconstruction may have been missed, and no other thickness was tried.", "The values leave out spin–orbit coupling."], "values": {"mean_surface_energy_J_per_m2": 1.68, "work_function_eV": [2.22, 2.23], "mean_tensile_surface_stress_averaged_over_directions_N_per_m": 3.4, "outer_atoms_move_out_from_slab_middle_A": [{"Y": -0.28}, {"Y": -0.28}]}, "structure": {"cell": {"a": 3.339, "c": 13.823}, "sites": [["Y", "1a", 0, 0, 0], ["Y", "2g", 0, 0, 0.2532], ["Hf", "1b", 0, 0, 0.5], ["Rh", "2h", 0.5, 0.5, 0.1285], ["Rh", "2h", 0.5, 0.5, 0.3915]], "relaxed_in": "r²SCAN", "starting_structure": "a calculated one from the Alexandria database", "slab": {"atoms": 16, "thickness_A": 13.8, "surface_cell": {"a": 4.72, "b": 4.72, "gamma": 90.0}}}, "ground_state": {"method": "r²SCAN", "program": "dft", "energy_above_hull_meV_per_atom": 6, "magnetic_order": "none"}, "notes_on_the_results": {"notes": ["Another cut of this face gives 1.79 J/m², as the mean of its two sides.", "Another cut of this face gives 1.69 J/m²."]}, "run_times": {"this_property": ["The learned potential PET-OMat, first guess at the structure, which DFT may not use (8 atoms): 9 s on 4 vCPUs (AMD EPYC).", "The learned potential PET-OMat, screening and relaxations of candidate slabs, 3 runs (at most 112 atoms): from 22 s (1 face) to 3.8 min (15 faces) on 16 vCPUs (AMD EPYC), summing to 4.7 min.", "r²SCAN relaxation in a fixed cell, 5 runs (cell with vacuum): from 11 s (16 atoms, 64 k-points, 4 steps) to 34 s (32 atoms, 33 k-points, 4 steps) on 16 vCPUs (AMD EPYC), summing to 1.7 min.", "r²SCAN relaxation in a fixed cell (8 atoms, 121 k-points, cell with vacuum, 5 steps): 51 s on 4 vCPUs (Intel Xeon).", "r²SCAN single point, 6 runs: from 12 s (16 atoms, 144 k-points, cell with vacuum) to 87 s (40 atoms, 48 k-points, cell with vacuum) on 16 vCPUs, summing to 3.7 min.", "r²SCAN single point, 4 runs (8 atoms): from 58 s (1,445 k-points) to 3.1 min (1,344 k-points) on 4 vCPUs (Intel Xeon), summing to 7.1 min.", "Together these used 3.2 vCPU-hours.", "These runs were for 6 cuts of its faces together."]}}